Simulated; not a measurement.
{"formula": "K2HfH6", "space_group": "P-62m", "property": "point defect", "of": {"defect": "Sr on K's site"}, "method": {"name": "r²SCAN supercell at one k-point, searched from several starting structures in PBEsol, corrected for its size, and set against HSE06's band edges", "program": "VASP 6.6.1, with our DFT code for the band edges and the permittivity, and pydefect 0.10.1 for the correction"}, "notes": ["Charges from +1 to −1 were calculated, in a supercell of 81 atoms whose images lie 9.8 Å apart. There, at one mean-value k-point, away from Γ, VASP relaxed twelve defect structures with PBEsol, and then, with r²SCAN, the best at each charge that the defect held. A relaxation stops, often at its first step in the second functional, once it is predicted to gain under 4 meV more in the first or 8 meV in the second, and that gain is counted. One that runs out of steps may have up to 50 meV left. The size correction (after Kumagai and Oba) uses a static permittivity of 5.9 to 8.9 by axis.", "The remaining notes are on the crystal's structure and ground state.", "The gap in r²SCAN is typically 20 to 30% too narrow, by our tests."], "caution": "Some of these results are doubtful; see the notes after them.", "values": {"host_band_gap_eV": 4.88, "stable_charges": [1, 0], "further_charges_may_be_stable": true, "transition_levels": [{"charges": "+1/0", "above_valence_band_eV": null, "below_conduction_band_eV": null}], "formation_energy_with_fermi_level_at_valence_band_top_eV": {"+1": -3.04, "0": null}, "formation_energy_with_fermi_level_in_mid_gap_eV": -0.59, "growth_for_these_energies": {"chemical_potentials_from_elements_at_0_K_eV": {"Sr": -0.85, "K": -0.02}, "in_equilibrium_with": ["solid KH from the Materials Project", "solid HfH₂ from the Materials Project", "solid SrH₂ from the Materials Project"]}, "unpaired_electrons": {"+1": 0, "0": 1}}, "structure": {"cell": {"a": 6.318, "c": 3.257}, "sites": [["K", "2c", "1/3", "2/3", 0], ["Hf", "1b", 0, 0, 0.5], ["H", "3f", 0.1972, 0, 0], ["H", "3g", 0.6916, 0, 0.5]], "relaxed_in": "r²SCAN", "starting_structure": "a guess, made by putting other elements into another crystal's structure, and relaxing or resizing it with learned potentials"}, "ground_state": {"method": "r²SCAN", "program": "our DFT code", "energy_above_hull_meV_per_atom": 0, "magnetic_order": "none"}, "notes_on_the_results": {"notes": ["Aligned by the mean electrostatic potential, HSE06's valence-band top lies 0.40 eV below r²SCAN's, and its conduction-band bottom 0.26 eV above r²SCAN's, whose gap is 4.23 eV with the supercell's settings. These values leave out spin–orbit coupling, which narrows the ground state's gap by 0.10 eV. Unless it is said below, a deep level stays put while those edges move, so its depth changes by that edge's shift.", "It isn't known whether the defect can turn negative.", "At a charge of +1, it has 9 H at 2.54 Å, where K had 9 H at 2.64 to 2.73 Å. At a charge of 0 the defect has the localised electron. 24% of its orbital is on one Hf, with 24% on another Hf and 9% on one Sr nearby. The first Hf's 9 bonds to H, of 1.94 to 2.08 Å, lengthen by between 0.00 and 0.03 Å. Farther out, one Sr at 3.91 Å moves most, by 0.14 Å.", "By these energies the crystal can't form from H₂ at 1000 K and 1 bar (−0.71 eV for H), so the growth that needs the least of that gas is taken, whether or not it is the best.", "The following capture's numbers are only for information, and aren't settled, since the energy of one of its two charges isn't. At a charge of 0 the defect can capture a hole from the valence-band top, which frees 3.94 eV. The atoms then move, by 1.6 amu^½ Å in mass-weighted distance, and give 0.36 eV to phonons, so the emission peaks at 3.58 eV. Of that relaxation, 0.24 eV is the correction for the cell's size, mostly for the ions' polarisation beyond it. The motion and its forces are only those within the cell. By the forces that set off that motion, the phonons' mean energy is 102 meV, and so the Huang–Rhys factor is 3.5. That makes the band 0.45 eV wide at half its height in the cold, and 0.46 eV at 300 K. The two states' parabolas cross 8.9 eV up, which is the classical barrier to capture without light. Any error in HSE06's gap passes into these energies.", "At a charge of −1 the extra electrons spread widely from each of the search's usual starting structures that settled in PBEsol, whose conduction band lies too low. So four distorted starting structures were relaxed again at a k-point where that band lies 0.22 eV higher. None gave a settled structure with those electrons localised in the gap. A DX centre isn't ruled out.", "At a charge of 0 the electron is loosely trapped. In our tests such ones came out up to 1.1 eV deeper than in HSE06, so that charge's energy and levels aren't settled.", "These numbers aren't settled, and are only for information. With the Fermi level at the valence-band top, the formation energy came out at 0.90 eV at a charge of 0. A localised carrier's energy is from an orbital of the distorted cell without it, and moves with its band edge from r²SCAN to HSE06. Counted from the valence-band top, the runs put the level (+1/0) at 3.94 eV.", "With the Fermi level less than 3.04 eV above the valence-band top its energy is below zero, so it would form until it had pushed the Fermi level back.", "Only the nearest neighbours are listed, so longer bonds may be left out. HSE06 often makes so wide a gap too narrow, by a few tenths of an eV or, in the widest, by over 2 eV, so levels may lie further from one edge or both than is given, and one just inside the true gap may be missed. The edges' error also passes into the formation energies of charged states, and of those with a shallow or localised carrier."], "on_the_method": {"known_error": "Twenty donors' levels were 0.15 eV from measured ones on average, but the seven deeper than 0.1 eV were 0.4 off and the worst 1.4; formation energies were 0.5 eV off for Schottky and Frenkel pairs, nearly all in halides, and a like calculation of neutral oxygen vacancies was 0.8 eV off."}}, "run_times": {"this_property": ["Our DFT code, r²SCAN single point (9 atoms, 112 k-points): 7 s on 4 vCPUs (Intel Xeon).", "Our DFT code, HSE06 single point with band energies (9 atoms, 54 k-points, bands at 4 k-points): 17 s on 16 vCPUs (Intel Xeon).", "Our DFT code, r²SCAN single point with band energies (9 atoms, 225 k-points, bands at 4 k-points): 13 s on 4 vCPUs (Intel Xeon).", "Our DFT code, r²SCAN DFPT Γ-point phonons, permittivity and Born charges with their ground state (9 atoms, 112 k-points, further k-points of its own for the field's response): 12 s on 16 vCPUs (Intel Xeon).", "pydefect, finite-size charge corrections, 18 runs: 2 to 3 s each on 4 vCPUs (AMD EPYC), summing to 43 s.", "Its runs, timed or not, include those on the perfect crystal, and any on an element, but not those behind its hull of competing phases."]}}